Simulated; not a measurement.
{"material": "amorphous SiO₂/largely crystalline HfO₂ with an oxide layer of 75% P and 25% Ti", "family": "dipole layers between amorphous silica and largely crystalline hafnia", "design": {"dopant": "P", "codopant": "Ti", "share": 25}, "added_cations_1e14_per_cm2": {"P": 5.44, "Ti": 1.81}, "method": "Learned potentials made this structure. NEP89 quenched the two films, and PET-MAD relaxed them, and then, with every mass set to 25 u, melted the middle of the stack at 5000 K, held it at 3200 K for 4.5 ps, cooled it to 1400 K in 9 ps and then to 100 K, and relaxed it. r²SCAN at 500 eV (PAW, Γ point, dipole correction) then relaxed it for up to 12 steps, towards 0.12 eV/Å. Atoms tagged 0 stayed where the potentials put them, and those tagged 2 moved as one body. The undoped stacks' and crystalline oxides' values were calculated beforehand in the DFT code, with the same PAW files. A threshold shift is the vacuum step of a blank, which is the same stack with a layer of HfO₂, less this stack's. Each film's order is measured by the strongest Bragg peak of its outermost 12 cations, which is 1 in a perfect crystal. With only that many atoms, even a glass has a sizeable peak by chance. They are mostly atoms that are held during the melt, so either film can be less ordered nearer the layer. A cell counts only if a chain of bonds to oxygen joins the silica to the hafnia. By our own rule, a bond is within 1.25 times the sum of two covalent radii, or 3.1 Å for Ag, Cd, Hg, Tl, Pb, Bi and Po. This test wasn't applied to the blank's cells, or to those of the check against measurements. In trials with P alone, no chain of bonds joined the silica to the hafnia in 3 of 16 cells. The shift of such a cell is that of two separate faces with the oxide between them, and not of a bonded gate stack.", "check_against_measurements": "This method missed its check: for six elements, differences between mean shifts were 0.32 V off, where 0.25 was allowed and predicting no change gives 0.44. That supports a large change's direction, and not its size. The other quantities are unchecked. No measured shift was compared for P. Measured with Ti alone, in other stacks: about +0.25 V for 1 nm of its oxide (Maeng et al., Applied Physics Letters 96, 082905, 2010).", "limits": "There is no silicon channel, gate metal or fixed charge, and the layer was put at the interface by hand. The potentials have no explicit long-range electrostatics. PET-MAD's energies favour large dipoles more than r²SCAN's do, so it probably exaggerates differences between layers. The slab's free faces can set its gap. The melt's height is fixed by an assumed volume for each oxide, which the added thickness mostly repeats.", "zero_of_the_shifts": "The blank only adds HfO₂ to HfO₂, which should shift nothing, yet its vacuum step lies 0.26 ± 0.05 V from that of the stack with no layer, for an unknown cause. So the zero of these shifts is unsure by about that much, and those from the blank were mostly more negative than the measured ones.", "threshold_shift_of_all_cells_V": {"mean": -0.419, "standard_error": 0.09, "cells": 112, "mean_from_the_stack_with_no_layer": -0.178}, "r2SCAN": {"vacuum_step_hafnia_less_silica_eV": -0.11, "slab_gap_eV": 2.843, "highest_filled_state_shares": {"Si": 0.0, "O": 0.96, "Hf": 0.04, "P": 0.0, "Ti": 0.0}, "lowest_empty_state_shares": {"Si": 0.0, "O": 0.17, "Hf": 0.0, "P": 0.02, "Ti": 0.81}, "threshold_shift_V": -1.286, "largest_force_left_eV_per_angstrom": 0.09, "dopants": {"P": {"effective_coordination_number": 3.87, "oxygen_bond_angstrom": 1.537, "share_of_its_oxygens_on_Si": 0.0, "share_of_its_oxygens_on_Hf": 0.67}, "Ti": {"effective_coordination_number": 3.53, "oxygen_bond_angstrom": 1.812, "share_of_its_oxygens_on_Si": 0.0, "share_of_its_oxygens_on_Hf": 0.62}}, "strongest_Bragg_peak_of_the_outermost": {"Hf": 1.0, "Si": 0.6}, "fewest_bonds_to_cut_to_part_the_films": 1, "Si_O_Si_bridges": 48, "oxygens_on_one_Si": 0, "O_O_bonds": 0}, "structure_from_the_learned_potentials": {"cell_angstrom": [10.5, 10.5, 30.0], "elements": "Si O O Si O O O O O O O O O O Si O O O O Si O Si O Si O O O Si O O Si O Si Si O O O O O Si O O Si Si Si Si Si O O O O O O Si Si O O O Si Si Si Si O O O O O O Si Si O O O O Hf O O Hf Hf O O Hf O O O O O Hf Hf O O Hf Hf O O Hf O O O O O Hf O O O Hf Hf Hf O O Hf O O O Hf O O O O O O O O Hf O Hf Hf Hf Hf O O O O O O O O Hf Hf Hf Hf O O O O O P O O P O O O O Ti Ti O O O P O O O P P O O P O O O", "tags": "100111110011010010000000101011011001100100010100000110010011110011111001221221222221111112221121211121212221121212221122112211212111221212221111111111111111111111111111111", "positions_angstrom": [[5.409, 5.2, 9.885], [6.033, 1.217, 6.295], [3.886, 8.082, 8.611], [3.245, 4.351, 11.779], [1.376, 1.07, 12.068], [0.248, 6.655, 11.747], [10.357, 0.339, 9.79], [6.787, 4.5, 10.422], [4.447, 2.524, 8.022], [1.002, 2.716, 5.258], [3.417, 2.851, 12.4], [7.657, 2.131, 11.134], [8.086, 0.843, 7.981], [1.301, 7.932, 9.637], [3.244, 1.565, 8.551], [6.092, 9.52, 7.827], [1.617, 4.483, 11.65], [9.304, 9.105, 8.03], [6.905, 5.936, 6.024], [1.547, 9.244, 5.862], [5.449, 5.414, 8.274], [9.769, 4.477, 8.491], [0.288, 3.91, 7.391], [2.596, 6.413, 5.985], [6.548, 0.034, 12.351], [10.462, 9.365, 5.583], [7.982, 10.103, 10.244], [6.982, 0.121, 6.997], [3.918, 5.568, 12.664], [4.057, 4.386, 10.352], [2.14, 1.703, 5.873], [9.297, 4.315, 11.598], [4.294, 7.009, 11.945], [4.805, 9.402, 8.798], [7.857, 9.764, 5.929], [8.876, 3.356, 9.232], [2.81, 7.581, 11.616], [8.753, 5.523, 7.801], [1.642, 5.239, 5.387], [2.93, 1.499, 11.663], [5.622, 3.816, 6.122], [9.032, 7.354, 5.966], [8.516, 5.862, 6.237], [7.842, 0.584, 11.547], [4.952, 2.414, 6.471], [0.162, 0.19, 11.386], [9.152, 8.893, 6.395], [4.192, 6.049, 5.966], [2.104, 0.169, 5.321], [2.278, 7.878, 5.28], [9.487, 4.816, 5.376], [2.828, 1.802, 10.078], [0.75, 9.214, 11.893], [5.515, 5.344, 6.638], [2.284, 7.912, 8.362], [5.3, 9.502, 10.305], [2.138, 6.531, 7.54], [2.01, 1.713, 7.509], [8.964, 10.372, 8.981], [1.273, 7.79, 11.232], [0.182, 5.116, 11.204], [8.119, 3.6, 10.656], [3.814, 0.082, 8.389], [1.738, 9.137, 7.466], [0.181, 5.214, 9.596], [9.322, 0.463, 12.256], [5.241, 6.621, 10.677], [3.879, 0.25, 12.038], [5.186, 9.78, 11.876], [0.465, 4.179, 5.801], [3.65, 2.209, 5.524], [5.024, 8.324, 12.612], [7.286, 10.105, 24.675], [2.038, 3.094, 24.693], [10.363, 10.144, 19.426], [2.038, 10.098, 24.68], [4.482, 6.591, 24.742], [2.236, 8.054, 20.458], [5.911, 3.094, 23.201], [9.726, 3.098, 24.739], [7.286, 3.101, 24.669], [0.666, 10.099, 23.209], [9.727, 6.601, 24.732], [3.477, 10.374, 20.023], [1.724, 7.161, 16.556], [8.826, 8.968, 19.833], [5.959, 3.126, 21.132], [1.91, 1.301, 16.96], [6.529, 4.726, 20.028], [2.038, 6.601, 24.691], [4.482, 3.089, 24.736], [0.668, 3.1, 23.218], [2.569, 5.0, 20.79], [0.796, 3.094, 21.107], [10.051, 4.848, 22.923], [4.481, 9.469, 15.477], [2.074, 8.346, 22.729], [1.013, 10.094, 21.055], [6.063, 1.395, 18.995], [2.992, 9.055, 14.234], [7.322, 8.348, 22.724], [10.002, 2.965, 19.604], [10.049, 8.35, 22.917], [3.613, 6.614, 20.96], [2.077, 4.851, 22.736], [8.58, 8.349, 24.306], [3.33, 1.341, 24.314], [7.174, 1.583, 20.585], [6.477, 6.498, 20.916], [7.324, 4.856, 22.72], [4.984, 10.328, 18.689], [4.481, 10.091, 24.739], [8.152, 3.471, 20.168], [9.727, 10.099, 24.732], [8.577, 1.349, 24.303], [7.321, 1.349, 22.717], [3.187, 7.296, 18.62], [7.053, 2.671, 13.734], [10.05, 1.352, 22.919], [4.794, 1.342, 22.918], [3.579, 10.472, 17.088], [9.508, 7.018, 17.762], [4.8, 4.845, 22.926], [3.33, 8.341, 24.315], [9.104, 1.165, 20.014], [7.093, 8.412, 20.474], [8.578, 4.848, 24.306], [0.121, 8.436, 16.857], [5.912, 10.095, 23.206], [3.392, 3.122, 20.808], [0.387, 10.403, 17.337], [1.195, 1.585, 19.01], [2.074, 1.354, 22.729], [4.798, 8.342, 22.924], [10.098, 4.938, 19.058], [7.288, 6.6, 24.685], [1.727, 0.788, 15.05], [0.668, 6.599, 23.214], [5.917, 6.595, 23.212], [3.333, 4.842, 24.319], [2.412, 1.488, 20.698], [9.553, 4.889, 16.65], [3.418, 2.864, 17.34], [4.863, 4.472, 18.771], [0.951, 8.51, 18.889], [3.509, 5.397, 16.88], [7.515, 3.719, 14.802], [6.294, 10.181, 21.073], [4.18, 7.687, 16.383], [3.11, 6.944, 17.161], [6.729, 3.127, 16.034], [7.846, 0.268, 14.926], [9.07, 3.135, 15.083], [7.708, 5.422, 18.41], [1.452, 9.876, 14.009], [6.407, 1.478, 15.088], [6.292, 10.45, 16.715], [7.503, 5.137, 14.492], [8.523, 9.003, 16.588], [7.371, 9.611, 15.863], [0.802, 3.019, 16.269], [9.278, 2.607, 17.613], [2.306, 4.542, 18.807], [9.839, 3.346, 16.424], [3.56, 4.24, 17.981], [4.874, 0.805, 14.623], [0.319, 8.886, 14.892], [9.175, 5.598, 18.052], [5.934, 8.657, 18.912], [1.062, 6.546, 21.026], [6.409, 8.684, 15.106]]}, "structure_after_r2SCAN": {"cell_angstrom": [10.5, 10.5, 30.0], "elements": "Si O O Si O O O O O O O O O O Si O O O O Si O Si O Si O O O Si O O Si O Si Si O O O O O Si O O Si Si Si Si Si O O O O O O Si Si O O O Si Si Si Si O O O O O O Si Si O O O O Hf O O Hf Hf O O Hf O O O O O Hf Hf O O Hf Hf O O Hf O O O O O Hf O O O Hf Hf Hf O O Hf O O O Hf O O O O O O O O Hf O Hf Hf Hf Hf O O O O O O O O Hf Hf Hf Hf O O O O O P O O P O O O O Ti Ti O O O P O O O P P O O P O O O", "tags": "100111110011010010000000101011011001100100010100000110010011110011111001221221222221111112221121211121212221121212221122112211212111221212221111111111111111111111111111111", "positions_angstrom": [[5.415, 5.195, 9.891], [6.033, 1.217, 6.295], [3.886, 8.082, 8.611], [3.248, 4.332, 11.773], [1.331, 1.116, 12.021], [0.242, 6.65, 11.743], [10.331, 0.332, 9.81], [6.8, 4.502, 10.411], [4.447, 2.524, 8.022], [1.002, 2.716, 5.258], [3.404, 2.834, 12.402], [7.661, 2.137, 11.164], [8.086, 0.843, 7.981], [1.309, 7.952, 9.644], [3.244, 1.565, 8.551], [6.092, 9.52, 7.827], [1.628, 4.477, 11.611], [9.304, 9.105, 8.03], [6.905, 5.936, 6.024], [1.547, 9.244, 5.862], [5.449, 5.414, 8.274], [9.769, 4.477, 8.491], [0.288, 3.91, 7.391], [2.596, 6.413, 5.985], [6.512, 0.009, 12.352], [10.462, 9.365, 5.583], [7.954, 10.12, 10.248], [6.982, 0.121, 6.997], [3.911, 5.551, 12.656], [4.077, 4.359, 10.352], [2.14, 1.703, 5.873], [9.312, 4.303, 11.587], [4.271, 6.997, 11.948], [4.805, 9.402, 8.798], [7.857, 9.764, 5.929], [8.879, 3.35, 9.229], [2.789, 7.57, 11.622], [8.753, 5.523, 7.801], [1.642, 5.239, 5.387], [2.898, 1.486, 11.665], [5.622, 3.816, 6.122], [9.032, 7.354, 5.966], [8.516, 5.862, 6.237], [7.809, 0.579, 11.573], [4.952, 2.414, 6.471], [0.14, 0.187, 11.41], [9.152, 8.893, 6.395], [4.192, 6.049, 5.966], [2.104, 0.169, 5.321], [2.278, 7.878, 5.28], [9.487, 4.816, 5.376], [2.832, 1.803, 10.074], [0.688, 9.202, 11.914], [5.515, 5.344, 6.638], [2.284, 7.912, 8.362], [5.278, 9.494, 10.312], [2.138, 6.531, 7.54], [2.01, 1.713, 7.509], [8.95, 10.369, 8.994], [1.258, 7.801, 11.244], [0.189, 5.113, 11.197], [8.127, 3.596, 10.659], [3.814, 0.082, 8.389], [1.738, 9.137, 7.466], [0.176, 5.225, 9.588], [9.29, 0.432, 12.286], [5.221, 6.616, 10.674], [3.836, 0.228, 12.031], [5.143, 9.762, 11.889], [0.465, 4.179, 5.801], [3.65, 2.209, 5.524], [4.974, 8.312, 12.629], [6.757, 9.973, 25.001], [1.51, 2.962, 25.018], [9.862, 9.99, 19.736], [1.51, 9.966, 25.006], [3.953, 6.459, 25.067], [1.684, 7.867, 20.779], [5.382, 2.962, 23.527], [9.197, 2.966, 25.064], [6.757, 2.969, 24.994], [0.137, 9.967, 23.535], [9.199, 6.469, 25.058], [3.012, 10.34, 20.292], [1.27, 7.0, 16.881], [8.336, 8.818, 20.195], [5.471, 2.987, 21.448], [1.465, 1.176, 17.28], [6.061, 4.591, 20.376], [1.509, 6.469, 25.017], [3.953, 2.956, 25.062], [0.139, 2.968, 23.544], [2.007, 4.812, 21.114], [0.283, 3.002, 21.404], [9.522, 4.716, 23.249], [4.072, 9.389, 15.746], [1.546, 8.214, 23.055], [0.513, 9.947, 21.353], [5.65, 1.275, 19.283], [2.663, 9.008, 14.394], [6.794, 8.216, 23.05], [9.51, 2.816, 19.884], [9.52, 8.218, 23.243], [3.048, 6.435, 21.246], [1.549, 4.719, 23.062], [8.052, 8.217, 24.632], [2.801, 1.209, 24.64], [6.695, 1.45, 20.914], [5.958, 6.379, 21.23], [6.795, 4.724, 23.046], [4.533, 10.234, 18.995], [3.952, 9.959, 25.065], [7.686, 3.334, 20.495], [9.198, 9.967, 25.058], [8.049, 1.217, 24.629], [6.792, 1.217, 23.043], [2.739, 7.282, 18.917], [6.842, 2.369, 13.826], [9.521, 1.22, 23.245], [4.266, 1.21, 23.243], [3.178, 10.406, 17.345], [8.996, 6.832, 17.938], [4.271, 4.713, 23.252], [2.801, 8.209, 24.64], [8.625, 1.023, 20.317], [6.58, 8.288, 20.79], [8.049, 4.716, 24.632], [-0.316, 8.275, 17.162], [5.383, 9.962, 23.532], [2.887, 2.981, 21.139], [0.003, 10.241, 17.638], [0.715, 1.472, 19.305], [1.545, 1.221, 23.055], [4.269, 8.21, 23.249], [9.621, 4.764, 19.251], [6.759, 6.468, 25.011], [1.295, 0.671, 15.334], [0.14, 6.467, 23.54], [5.388, 6.463, 23.537], [2.804, 4.71, 24.645], [1.901, 1.356, 21.022], [8.964, 4.678, 16.879], [2.966, 2.775, 17.642], [4.403, 4.33, 19.112], [0.4, 8.321, 19.191], [3.12, 5.324, 17.222], [7.264, 3.51, 14.802], [5.778, 10.056, 21.383], [3.68, 7.626, 16.643], [2.671, 6.856, 17.478], [6.344, 3.105, 16.01], [7.446, 0.075, 15.134], [8.742, 2.892, 15.299], [7.21, 5.275, 18.714], [1.063, 9.76, 14.295], [6.05, 1.346, 15.261], [5.881, 10.392, 16.939], [7.361, 4.874, 14.315], [8.098, 8.94, 16.91], [6.945, 9.495, 16.144], [0.356, 2.898, 16.634], [8.778, 2.4, 17.868], [1.844, 4.457, 19.099], [9.369, 3.154, 16.702], [3.111, 4.14, 18.305], [4.543, 0.654, 14.752], [-0.021, 8.735, 15.188], [8.656, 5.423, 18.281], [5.497, 8.569, 19.177], [0.503, 6.396, 21.333], [5.977, 8.53, 15.444]]}, "notes_on_the_results": {"note": "This is one small cell. Its step scatters from cell to cell by 0.6 to 1.2 V, depending on the layer, so only the mean of many is a prediction. A state's shares are as the DFT code divides it among the atoms, and another division would give other shares. In 32 of the 112 cells in the mean, cutting 3 bonds or fewer would part the two films. The other 80 have a mean shift of −0.44 ± 0.11 V."}, "run_times": ["melt and quench of 2 cells with the learned potential PET-MAD, 64 runs (171 atoms): 2,286 to 6,537 s each on 4 vCPUs (AMD EPYC, Intel Xeon).", "r²SCAN relaxation, 127 runs (171 atoms): 95 to 1,172 s each on 16 vCPUs (AMD EPYC, Intel Xeon).", "HSE06 single point, 3 runs (171 atoms): 509 to 821 s each on 16 vCPUs (AMD EPYC, Intel Xeon)."]}